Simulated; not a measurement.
{"formula": "BaSr3Ga", "space_group": "C2/m", "property": "Bader charges", "method": {"name": "r²SCAN, with Bader's analysis of the density", "program": "our DFT code", "known_error": "In our tests on over 100 crystals, our DFT code's and VASP's mean charges of an element differed by 0.01 e in the median, and by about 0.3 e at most, in perchlorates, where our DFT code's match a calculation with all the electrons."}, "notes": ["Sites are numbered by element in the order of the structure's list, and are given only where an element's atoms differ by 0.05 e or more.", "A Bader charge is not an oxidation state: in a salt it's usually smaller, and in an alloy it also counts how the atoms share the space.", "Our own script averages the atoms' charges, and gives any maximum of the density on a bond between two like atoms of a non-metal or metalloid to those atoms.", "Electrons between the atoms, as in an electride, count as an atom's unless the density has a maximum there."], "caution": "The crystal's structure or ground state is in some doubt; see the notes after the results.", "structure": {"cell": {"a": 13.327, "b": 5.455, "c": 13.708, "beta": 112.28}, "sites": [["Ba", "4i", 0.1291, 0, 0.194], ["Sr", "4i", 0.1781, 0, 0.5683], ["Sr", "4i", 0.3571, 0, 0.0368], ["Sr", "4i", 0.4735, 0, 0.3337], ["Ga", "4i", 0.1544, 0, 0.807]], "relaxed_in": "r²SCAN", "starting_structure": "a calculated one from the Alexandria database"}, "values": {"mean_charges_e": {"Ba": 0.86, "Sr": 0.55, "Ga": -2.5}, "charges_of_unlike_sites_e": {"Sr1": 0.45, "Sr2": 0.84, "Sr3": 0.35}, "mean_basin_volumes_Å3": {"Ba": 42.6, "Sr": 41.5, "Ga": 63.6}}, "ground_state": {"method": "r²SCAN", "program": "our DFT code", "energy_above_hull_meV_per_atom": 49, "magnetic_order": "antiferromagnetic"}, "notes_on_the_results": {"notes": ["The remaining notes are on the crystal's structure and ground state.", "DFT often gives a metal weak moments that the real one lacks, so this one's may not be real."]}, "run_times": {"this_property": ["Our DFT code, r²SCAN single point with Bader charges, 2 runs (20 atoms, 120 k-points, spin-polarised): 6.5 to 15 min each on 16 vCPUs (AMD EPYC)."]}}